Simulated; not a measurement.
{"series": "Core levels after a step on amorphous InGaZnO₄ with 6.9 OH per nm²: first M(NMe₂)₃ binds at O–H and loses NMe₂ as HNMe₂; and in this step H₂O replaces the grafted group's NMe₂ with OH, releasing HNMe₂", "what_changes": "the central atom M", "about": "These values are gathered from the members' own records, and the series may have further members that aren't given here. A pair of members is compared in the methods that have both. The methods disagree on it if two put it in opposite orders, each by more than any stated margin, and it's otherwise too close to tell if one is within that margin. Signs are counted likewise. A percentage is null where the mean size is within the margin. Agreement between methods doesn't show that they're right.", "quantities": [{"quantity": "N 1s binding energy from the clean face's vacuum level, in eV", "methods_and_checks": ["Plane-wave PAW DFT in VASP 6.6.1, as the difference of total energies with and without a core hole, corrected on a surface for the hole's periodic images. Each functional takes the same structure, which r²SCAN+rVV10 in our DFT code relaxed, mostly from a learned potential's proposal. Each element's binding energies are tied to one measured line, so the functionals' agreement on their size shows little, and it's their changes between members that test them. The runs have a frozen core, and on our test molecules r²SCAN's 2p shifts of Al, Si, P and S were on average 6 to 7% larger than all-electron PySCF's, by up to 0.6 eV, and some metals' were off by as large a share or more. A small shift whose initial- and final-state parts nearly cancel can be off by a larger one. A member with unlike atoms of an element gives the sort that its note names. Unless the quantity names an element, that atom can be of another element from one member to the next, as the one that binds comes first. Outside metals each face has its own zero, its vacuum level, so a change of binding energy between faces includes that of their potentials, and spectra wouldn't show it as it stands. Members can differ in their site and coverage, and their own records have the known errors."], "members": [{"member": "Ga", "note": "1s of N in C2H7GaNO, bonded to 2 C and Ga, and to Ga of the surface; its sort is unchecked against measurements", "r²SCAN": 404.02, "HSE06": 404.17, "PBEsol": 404.14}, {"member": "In", "note": "1s of N in C2H7InNO, bonded to 2 C and In, and to Ga of the surface; its sort is unchecked against measurements", "r²SCAN": 403.77, "HSE06": 403.91, "PBEsol": 403.91}], "agreement": {"margin": 0.1, "all methods": {"on_each_member's_sign": {"agree": 2, "disagree": 0}, "on_each_pair's_order": {"agree": 1, "disagree": 0}}, "HSE06 against r²SCAN": {"on_each_member's_sign": {"agree": 2, "disagree": 0}, "on_each_pair's_order": {"agree": 1, "disagree": 0}, "mean_difference": 0.145, "mean_absolute_difference_as_percent_of_the_mean_size": 0.0, "mean_absolute_difference_in_changes_between_members_as_percent_of_their_mean_size": 4.0}, "PBEsol against r²SCAN": {"on_each_member's_sign": {"agree": 2, "disagree": 0}, "on_each_pair's_order": {"agree": 1, "disagree": 0}, "mean_difference": 0.13, "mean_absolute_difference_as_percent_of_the_mean_size": 0.0, "mean_absolute_difference_in_changes_between_members_as_percent_of_their_mean_size": 8.0}}}, {"quantity": "O 1s binding energy from the clean face's vacuum level, in eV", "methods_and_checks": ["Plane-wave PAW DFT in VASP 6.6.1, as the difference of total energies with and without a core hole, corrected on a surface for the hole's periodic images. Each functional takes the same structure, which r²SCAN+rVV10 in our DFT code relaxed, mostly from a learned potential's proposal. Each element's binding energies are tied to one measured line, so the functionals' agreement on their size shows little, and it's their changes between members that test them. The runs have a frozen core, and on our test molecules r²SCAN's 2p shifts of Al, Si, P and S were on average 6 to 7% larger than all-electron PySCF's, by up to 0.6 eV, and some metals' were off by as large a share or more. A small shift whose initial- and final-state parts nearly cancel can be off by a larger one. A member with unlike atoms of an element gives the sort that its note names. Unless the quantity names an element, that atom can be of another element from one member to the next, as the one that binds comes first. Outside metals each face has its own zero, its vacuum level, so a change of binding energy between faces includes that of their potentials, and spectra wouldn't show it as it stands. Members can differ in their site and coverage, and their own records have the known errors."], "members": [{"member": "Ga", "note": "1s of O in C2H7GaNO, bonded to H and Ga; its sort is unchecked against measurements", "r²SCAN": 536.83, "HSE06": 536.85, "PBEsol": 536.8}, {"member": "In", "note": "1s of O in C2H7InNO, bonded to H and In; its sort is unchecked against measurements", "r²SCAN": 536.3, "HSE06": 536.34, "PBEsol": 536.27}], "agreement": {"margin": 0.1, "all methods": {"on_each_member's_sign": {"agree": 2, "disagree": 0}, "on_each_pair's_order": {"agree": 1, "disagree": 0}}, "HSE06 against r²SCAN": {"on_each_member's_sign": {"agree": 2, "disagree": 0}, "on_each_pair's_order": {"agree": 1, "disagree": 0}, "mean_difference": 0.03, "mean_absolute_difference_as_percent_of_the_mean_size": 0.0, "mean_absolute_difference_in_changes_between_members_as_percent_of_their_mean_size": 3.8}, "PBEsol against r²SCAN": {"on_each_member's_sign": {"agree": 2, "disagree": 0}, "on_each_pair's_order": {"agree": 1, "disagree": 0}, "mean_difference": -0.03, "mean_absolute_difference_as_percent_of_the_mean_size": 0.0, "mean_absolute_difference_in_changes_between_members_as_percent_of_their_mean_size": 0.0}}}, {"quantity": "C 1s binding energy from the clean face's vacuum level, in eV", "methods_and_checks": ["Plane-wave PAW DFT in VASP 6.6.1, as the difference of total energies with and without a core hole, corrected on a surface for the hole's periodic images. Each functional takes the same structure, which r²SCAN+rVV10 in our DFT code relaxed, mostly from a learned potential's proposal. Each element's binding energies are tied to one measured line, so the functionals' agreement on their size shows little, and it's their changes between members that test them. The runs have a frozen core, and on our test molecules r²SCAN's 2p shifts of Al, Si, P and S were on average 6 to 7% larger than all-electron PySCF's, by up to 0.6 eV, and some metals' were off by as large a share or more. A small shift whose initial- and final-state parts nearly cancel can be off by a larger one. A member with unlike atoms of an element gives the sort that its note names. Unless the quantity names an element, that atom can be of another element from one member to the next, as the one that binds comes first. Outside metals each face has its own zero, its vacuum level, so a change of binding energy between faces includes that of their potentials, and spectra wouldn't show it as it stands. Members can differ in their site and coverage, and their own records have the known errors."], "members": [{"member": "Ga", "note": "1s of C in C2H7GaNO, bonded to 3 H and N; its sort is unchecked against measurements", "r²SCAN": 290.9, "HSE06": 290.98, "PBEsol": 290.81}, {"member": "In", "note": "1s of C in C2H7InNO, bonded to 3 H and N; its sort is unchecked against measurements", "r²SCAN": 290.75, "HSE06": 290.83, "PBEsol": 290.67}], "agreement": {"margin": 0.1, "all methods": {"on_each_member's_sign": {"agree": 2, "disagree": 0}, "on_each_pair's_order": {"agree": 1, "disagree": 0}}, "HSE06 against r²SCAN": {"on_each_member's_sign": {"agree": 2, "disagree": 0}, "on_each_pair's_order": {"agree": 1, "disagree": 0}, "mean_difference": 0.08, "mean_absolute_difference_as_percent_of_the_mean_size": 0.0, "mean_absolute_difference_in_changes_between_members_as_percent_of_their_mean_size": 0.0}, "PBEsol against r²SCAN": {"on_each_member's_sign": {"agree": 2, "disagree": 0}, "on_each_pair's_order": {"agree": 1, "disagree": 0}, "mean_difference": -0.085, "mean_absolute_difference_as_percent_of_the_mean_size": 0.0, "mean_absolute_difference_in_changes_between_members_as_percent_of_their_mean_size": 6.7}}}, {"quantity": "shift from the substrate's own line, of a surface atom that the species has changed, in eV", "methods_and_checks": ["Plane-wave PAW DFT in VASP 6.6.1, as the difference of total energies with and without a core hole, corrected on a surface for the hole's periodic images. Each functional takes the same structure, which r²SCAN+rVV10 in our DFT code relaxed, mostly from a learned potential's proposal. Each element's binding energies are tied to one measured line, so the functionals' agreement on their size shows little, and it's their changes between members that test them. The runs have a frozen core, and on our test molecules r²SCAN's 2p shifts of Al, Si, P and S were on average 6 to 7% larger than all-electron PySCF's, by up to 0.6 eV, and some metals' were off by as large a share or more. A small shift whose initial- and final-state parts nearly cancel can be off by a larger one. A member with unlike atoms of an element gives the sort that its note names. Unless the quantity names an element, that atom can be of another element from one member to the next, as the one that binds comes first. Outside metals each face has its own zero, its vacuum level, so a change of binding energy between faces includes that of their potentials, and spectra wouldn't show it as it stands. Members can differ in their site and coverage, and their own records have the known errors."], "members": [{"member": "Ga", "note": "1s of surface O bonded to Ga, and to Ga of the species; its sort is unchecked against measurements", "r²SCAN": 0.41, "HSE06": 0.44, "PBEsol": 0.41}, {"member": "In", "note": "1s of surface O bonded to Ga, and to In of the species; its sort is unchecked against measurements", "r²SCAN": 0.02, "HSE06": 0.05, "PBEsol": 0.05}], "agreement": {"margin": 0.1, "all methods": {"on_each_member's_sign": {"agree": 1, "disagree": 0, "too_close_to_tell": 1}, "on_each_pair's_order": {"agree": 1, "disagree": 0}}, "HSE06 against r²SCAN": {"on_each_member's_sign": {"agree": 1, "disagree": 0, "too_close_to_tell": 1}, "on_each_pair's_order": {"agree": 1, "disagree": 0}, "mean_difference": 0.03, "mean_absolute_difference_as_percent_of_the_mean_size": 14.0, "mean_absolute_difference_in_changes_between_members_as_percent_of_their_mean_size": 0.0}, "PBEsol against r²SCAN": {"on_each_member's_sign": {"agree": 1, "disagree": 0, "too_close_to_tell": 1}, "on_each_pair's_order": {"agree": 1, "disagree": 0}, "mean_difference": 0.015, "mean_absolute_difference_as_percent_of_the_mean_size": 7.0, "mean_absolute_difference_in_changes_between_members_as_percent_of_their_mean_size": 7.7}}}]}